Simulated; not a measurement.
{"formula": "LaCuAsP", "space_group": "I4/mmm", "property": "orbital make-up of the electronic states", "method": {"name": "r²SCAN, with Löwdin's projections of the states", "program": "our DFT code", "known_error": "In our tests on 61 crystals, our DFT code and VASP agreed within 0.05 eV on a centre and 1 point on a share nine times in ten, but another choice of orbitals often changes a share by 10 to 60% of itself, and typically moves a centre by 0.1 eV, or by 0.3 for an early metal's d and 0.7 for a metal's p."}, "notes": ["Our DFT code projects the states on free atoms' orbitals, made orthogonal by Löwdin's method, and our own script averages over energy, so counts and shares are approximate.", "A shell's centre is the mean energy of the middle 80% of its filled states, over all its element's atoms, and its marks are the means around their 10% and 90% points. Its count includes its share of the bonds, so a formally empty shell has one too.", "Energies are from the Fermi level, and states are counted down to −12 eV, or −17 for La 5d, As 4s, As 4p and P 3p. A shell may have gaps between its marks, so its centre is a mean and needn't be a level. Weight in a distant band can pull a mark far out, and the centre too.", "Densities of states are of both spins, and are converged to about 5%, except beside narrow peaks and in dips. Those at the Fermi level are averaged over about 0.1 eV, so beside a steep edge they take in its tail.", "The rest of the states lies in shells that aren't named, such as most elements' outer s, or in no orbital, as between the atoms. Most metals' empty p shells aren't projected on, so their neighbours' counts and shares take in part of that weight.", "The d shell of La is wide enough to take in part of the neighbours' states, so its weight in the filled states and at the Fermi level can be too high.", "The f shell of La is empty in the free atom, so its count is mixed in from other states, and its weight in the filled states and at the Fermi level depends much on the projection."], "values": {"filled_shells": {"La 5d": {"electrons_per_atom": 2.1, "centre_eV": null, "lower_mark_eV": null, "upper_mark_eV": -0.8}, "La 4f": {"electrons_per_atom": 0.2, "centre_eV": -1.76, "lower_mark_eV": -5.7, "upper_mark_eV": -0.4}, "Cu 3d": {"electrons_per_atom": 9.7, "centre_eV": -3.13, "lower_mark_eV": -4.4, "upper_mark_eV": -1.6}, "As 4s": {"electrons_per_atom": 1.6, "centre_eV": -10.51, "lower_mark_eV": -12.6, "upper_mark_eV": -5.7}, "As 4p": {"electrons_per_atom": 3.4, "centre_eV": -2.86, "lower_mark_eV": null, "upper_mark_eV": -1.0}, "P 3p": {"electrons_per_atom": 4.0, "centre_eV": -3.17, "lower_mark_eV": -5.4, "upper_mark_eV": -0.7}}, "states_at_the_fermi_level_per_eV_per_atom": 0.19, "mean_states_per_eV_per_atom_in_ranges_from_the_fermi_level": {"−1.5 to 0 eV": 0.62, "−0.3 to 0 eV": 0.19, "0 to 0.3 eV": 0.17, "0 to 1.5 eV": 0.18}, "shares_at_the_fermi_level_percent": {"As 4p": 34, "P 3p": 24, "La 5d": 15, "Cu 3d": 12, "La 4f": 7, "As 4s": 4, "the rest": 4}, "states_at_the_fermi_level_per_eV_per_atom_of_its_element": {"La 5d": 0.12, "La 4f": 0.052, "Cu 3d": 0.093, "As 4s": 0.031, "As 4p": 0.27, "P 3p": 0.19}}, "structure": {"cell": {"a": 3.925, "c": 20.58}, "sites": [["La", "4e", 0, 0, 0.1216], ["Cu", "4d", 0, 0.5, 0.25], ["As", "4c", 0, 0.5, 0], ["P", "4e", 0, 0, 0.3173]], "relaxed_in": "r²SCAN", "starting_structure": "a calculated one, made by putting other elements into a structure from the Materials Project or the Crystallography Open Database and relaxing it with the learned potential PET-OMat"}, "ground_state": {"method": "r²SCAN", "program": "our DFT code", "energy_above_hull_meV_per_atom": 0, "magnetic_order": "none"}, "notes_on_the_results": {"notes": ["Part of La 5d lies far down, among the s bands, which pull its lower mark down to −9.8 eV, and can pull its centre too, which comes out at −3.17 eV, so neither is given as a value.", "Part of As 4p lies far down, among the s bands, which pull its lower mark down to −7.1 eV, so that isn't given as a value.", "Within 1.5 eV of the Fermi level the density of states, per eV and atom and averaged over about 0.1 eV, is highest (1.01) at −1.40 eV. It stays above half of that from −2.08 to −0.48 eV, which reaches beyond those 1.5 eV. Within 1.5 eV of the Fermi level it is lowest (0.12) at +0.50 eV."]}, "run_times": {"this_property": ["Our DFT code, r²SCAN single point with density of states (8 atoms, 9×9×9 k-mesh, 17×17×17 k-mesh for the density of states): 23 s on 16 vCPUs (AMD EPYC)."]}}